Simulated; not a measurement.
{"formula": "Rb5Au2I", "space_group": "I4/mcm", "property": "electric field gradients and quadrupole couplings", "method": {"name": "r²SCAN", "program": "dft", "known_error": "These runs use the DFT code's usual PAW data, as the ground state did."}, "notes": ["The gradients are for atoms at rest. Vzz is the tensor's principal value of largest size. A coupling is the size of eQVzz/h, for the isotope's tabulated quadrupole moment Q (Stone, IAEA, INDC(NDS)-0833, 2021). A site's number counts its element's sites in the structure's order.", "Spin–orbit coupling is left out, which can move the gradients at and beside Au and I. In our tests it moved some heavy elements' by next to nothing, and Bi's in Bi₂Se₃ by over half.", "The gradients are those of the magnetic state, whose order, uneven filling of the orbitals or slight distortion can give a site a gradient or an asymmetry that the structure's symmetry forbids. Where it makes a site's atoms differ, the largest is given. An NQR line leaves out the hyperfine field of that order, which would split it."], "caution": "Some of these results are doubtful; see the notes after them.", "values": {"sites": {"Rb1": {"Vzz_1e21_V_per_m2": 4.75, "asymmetry": 0.0, "isotope": "87Rb", "quadrupole_coupling_size_MHz": 15.3, "highest_NQR_line_MHz": 7.67}, "Rb2": {"Vzz_1e21_V_per_m2": 2.44, "asymmetry": 0.52, "isotope": "87Rb", "quadrupole_coupling_size_MHz": 7.87, "highest_NQR_line_MHz": 4.11}, "Au": {"Vzz_1e21_V_per_m2": -13.5, "asymmetry": 0.21, "Vzz_axis": "at right angles to c (towards a neighbouring Au)", "isotope": "197Au", "quadrupole_coupling_size_MHz": 179, "highest_NQR_line_MHz": 90.2}, "I": {"Vzz_1e21_V_per_m2": 4.84, "asymmetry": 0.0, "isotope": "127I", "quadrupole_coupling_size_MHz": 80.5, "highest_NQR_line_MHz": 24.2}}}, "structure": {"cell": {"a": 9.228, "c": 17.112}, "sites": [["Rb", "4c", 0, 0, 0], ["Rb", "16l", 0.1728, 0.6728, 0.1354], ["Au", "8h", 0.3896, 0.8896, 0], ["I", "4a", 0, 0, 0.25]], "relaxed_in": "r²SCAN", "starting_structure": "a calculated one from the Alexandria database"}, "ground_state": {"method": "r²SCAN", "program": "dft", "energy_above_hull_meV_per_atom": 50, "magnetic_order": "ferromagnetic"}, "notes_on_the_results": {"notes": ["By Löwdin's projections in the DFT code, Au's d orbitals hold 9.92 electrons, and dxy + dx²−y² − (dxz + dyz)/2 − dz² is +0.02, with z along the axis of Vzz. These counts move charge from anions to cations, so they compare only between sites with like neighbours, and to about 0.03 electron. A positive imbalance makes Vzz more positive, but uneven p orbitals, which aren't counted, often outweigh it.", "The gradient at Au is less sure than the known error says. Those of linear gold(I) were 11 to 38% too small, and those of square-planar gold(III) up to 1.9 mm/s off, most of all where the measured one is near zero.", "At Rb1, Rb2 and I, a coarser mesh of k-points may change the gradient by up to a quarter, or by 0.04 × 10²¹ V/m² where it is small.", "The remaining notes are on the crystal's structure and ground state.", "DFT often gives a metal weak moments that the real one lacks, so this one's may not be real."]}, "run_times": {"this_property": ["r²SCAN single point with electric field gradients (16 atoms, 245 k-points, spin-polarised): 46 s on 16 vCPUs (Intel Xeon).", "r²SCAN single point with electric field gradients on a coarser k-mesh as a check (16 atoms, 147 k-points, spin-polarised): 2.3 min on 4 vCPUs (Intel Xeon).", "r²SCAN single point (16 atoms, 147 k-points, spin-polarised): 49 s on 16 vCPUs (Intel Xeon).", "Together these used 34 vCPU-minutes."]}}